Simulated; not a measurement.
{"formula": "BiMgO2F", "space_group": "P2_1/m", "property": "band gap under pressure", "method": {"name": "r²SCAN, from cells of slightly less and more volume with the shape and atoms relaxed, at 0 K", "program": "dft", "known_error": "In our tests of r²SCAN on nine mostly stiff crystals without moments, the gap's dE/d ln V was on average 1.0 eV from the measured one and its dE/dP 7 meV per GPa, though a soft crystal's error per GPa can be many times that."}, "notes": ["The slopes leave out spin–orbit coupling, which can change them.", "The remaining notes are on the crystal's structure and ground state.", "With spin–orbit coupling a gap in r²SCAN is usually too narrow, so it needn't be nearer the real one than the gap without."], "caution": "Some of these results are doubtful; see the notes after them.", "structure": {"cell": {"a": 5.001, "b": 3.94, "c": 7.48, "beta": 93.23}, "sites": [["Bi", "2e", 0.2401, 0.25, 0.1428], ["Mg", "2e", 0.1239, 0.25, 0.6303], ["O", "2e", 0.9758, 0.25, 0.8849], ["O", "2e", 1.0067, 0.25, 0.3667], ["F", "2e", 0.4993, 0.25, 0.6826]], "relaxed_in": "r²SCAN", "starting_structure": "a calculated one from the Open Quantum Materials Database"}, "values": {"gap_slope_with_pressure_meV_per_GPa": null, "gap_slope_with_log_volume_eV": null, "least_direct_gap_slope_with_log_volume_eV": null, "hydrostatic_bulk_modulus_GPa": null}, "ground_state": {"method": "r²SCAN", "program": "dft", "energy_above_hull_meV_per_atom": 37, "band_gap_eV": 4.19, "band_gap_with_spin_orbit_eV": 3.92, "magnetic_order": "none"}, "notes_on_the_results": {"notes": ["With 2% less and more volume (steps of 0.02 in ln V), and the shape and atoms relaxed, the pressure changes by +0.56 and −0.51 GPa, which is a bulk modulus of 26.7 GPa. Each 1% of volume changes a by 0.95%, b by 0.03% and c by 0.05%, and the angles too. Since layers, chains and molecules are too easily squeezed without dispersion forces, that modulus can't be trusted, and nor can a slope per GPa, so neither counts as a result.", "The r²SCAN gap changes by +34 meV when squeezed and by −23 meV when stretched. Those make no single slope. The squeezed side alone gives a dE/d ln V of −1.72 eV and the stretched side −1.15, and neither counts as a result.", "The least direct gap changes by +26 meV when squeezed and by −17 meV when stretched. Those make no single slope. The squeezed side alone gives a dE/d ln V of −1.32 eV and the stretched side −0.84, and neither counts as a result.", "The remaining notes are on the crystal's structure and ground state.", "Without spin–orbit coupling, a wide gap in r²SCAN of an oxide of Bi is typically within about 10% of the measured edge of absorption."]}, "run_times": {"this_property": ["r²SCAN relaxation in a fixed cell, 9 runs (10 atoms, 280 k-points): from 6 s (1 step) to 37 s (7 steps) on 16 vCPUs, summing to 2.7 min.", "r²SCAN single point with band energies, 3 runs (10 atoms): from 17 s (72 k-points, bands at 63 k-points) to 18 s (60 k-points, bands at 75 k-points) on 4 vCPUs (Intel Xeon), summing to 53 s.", "Together these used 46 vCPU-minutes."]}}